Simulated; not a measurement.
{"defect": "a dangling bond on Si, backed by three Si", "passivant": "SH", "place": "0.6 Å into the Si from interface 2, the lower (001) face of Si under HfSiO₄", "stack": "HfSiO₄ on Si(001)", "series": ["one dangling bond's passivants (at H126, a dangling bond on Si, backed by three Si) in a stack of HfSiO₄ on Si(001), by the passivant", "SH on the dangling bonds in a stack of HfSiO₄ on Si(001)"], "model": "The clean cell has 234 atoms and is 10.9 × 10.9 Å in the plane. It repeats 17 Å of Si and 16 Å of amorphous HfSiO₄, with no vacuum. The cell is a periodic stack of 17 Å of Si(001), at its own r²SCAN lattice in the plane, and 16 Å of amorphous HfSiO₄, of about 5.5 g/cm³. The channel's two faces have 24 Si–O and 4 Si–H bonds, and 2 Si–Si between their own atoms. The film has just enough oxygen to close every shell. The learned potentials NEP89 and PET-MAD melted the film and cooled it over about 160 ps, with restraints that kept the faces' chosen bonds, the layers and a small dipole, and kept it from crystallising. It was chosen from several such quenches for a clean gap and a weak field in the channel, in r²SCAN. r²SCAN made and undid 24 defects in it, to let it settle, and relaxed its atoms and its period. A real interface has many local structures, and this is only one model.", "method": "Plane-wave PAW DFT in our DFT code, with waves that fade out about a cutoff of 510 eV and end at 561, the one k-point (¼, ¼, ¼) and 0.01 eV of Gaussian smearing. The meta-GGA r²SCAN and the screened hybrid HSE06 each relaxed all the atoms, at a fixed lattice. The learned potential PET-MAD, which knows no charge, relaxed 11 starts of the bare defect and 50 with the passivant, and proposed their forms. Rough neutral single points, and then the relaxed states' orbitals, suggested which charges could be stable with the Fermi level between about -1.6 and 2.6 eV on HSE06's scale below. No charge past ±4 was tried, nor past ±2 in a cell that differs from the clean one only by an O atom or an added H. r²SCAN relaxed the likeliest forms, and any that were built by rule, with the charge +1, 0 or −1 when bare and 0 with the passivant. In each charge that the passivated one held, it also relaxed any new form among the lowest two that another learned potential found from those forms and 32 or more distortions. For the passivated defect that search had two rounds, whose starts and forms are counted together, repeats included. The second had more and other distortions, and handed up to twice as many forms to r²SCAN. HSE06 relaxed the lowest of them, and further starts. Each charge's lowest state was then solved again with a free spin and a search for lower electronic states. A charge counts only if it stays at the defect, and its periodic images are removed by this study's own solution of Komsa and Pasquarello's model for layered dielectrics. The single points are only of the charges that HSE06 holds. So small a cell can't show a shallow level. A layer's band edges are calculated apart, in the same functional on a k-mesh, and lined up by the potential at its inner atoms. They are the bulk material's, and lack a thin layer's confinement, though a monolayer's are those of the lone sheet. A crystal's have r²SCAN's shift from spin–orbit coupling, which nothing else has, and a glass's lie in the tails of its bands. No energy has vibrations or temperature.", "known_errors": "Against 10 measured activation energies of H₂'s reaction with dangling bonds and of the H's loss, with zero-point terms, HSE06 was 0.35 eV off on average (16% of their size). That missed our marks, but beat predicting no change between like cases. The others' mean misses were: HISS 0.36 eV (17%), r²SCAN 0.39 eV (18%). At the Si and Ge of a channel, its barriers counted from H₂ in the gas were on average 0.33 eV too low (21%), and its energies to free an H atom 0.48 eV too high (18%). Some of the measured barriers count from H₂ dissolved in the oxide, which could move that first error by 0.1 eV (6%) either way. Those are all in Si, SiGe, SiC or SiO₂, and no other material's, passivant's or step's energy was checked. r²SCAN's anharmonic X–H stretches were on average 2.6% from 12 measured ones, some of them on free surfaces. That failed our check, as it did no better between like cases than predicting no change. Against 10 measured levels of dangling bonds at Si and SiC under SiO₂, HSE06 was 0.58 eV off on average (28% of the gap). That failed our check, as it did no better between like cases than predicting no change. On Si its +1/0 levels were on average 0.31 eV too low (28%), and its 0/−1 levels 0.13 eV too high (12%). On SiC those of a C adatom over a second-layer C, which may not be the measured centre, were 2.01 eV too high (62%). Against 46 measured levels of main-group defects in bulk crystals, placed in the middle of such stacks' channels, HSE06 gave a value for 43, and was 0.13 eV off on average (7% of the gap). That missed our marks, but beat predicting no change between like cases. Against 24 measured levels of transition metals placed likewise, HSE06 was 0.18 eV off on average (13% of the gap). That passed our check. Against 9 measured levels in insulators, which are less surely assigned, HSE06 gave a value for 7, and was 0.54 eV off on average (8% of the insulator's calculated gap), mostly too low. That missed our marks, but beat predicting no change between like cases. Against 36 measured valence offsets at insulators, HSE06 was 0.73 eV off on average (36% of their size), mostly too low. That missed our marks, but beat predicting no change between like cases. HSE06's isotropic hyperfine couplings were a median of 22% from 9 measured ones. That missed our marks, but beat predicting no change between like cases. A 4×4 k-mesh moved r²SCAN's formation energies of seven defects by up to 0.03 eV (about 1%) in a stack on Si that is 12 Å wide, and a Si vacancy's by 0.18 eV (about 5%) in one of 11 Å. The search for forms had one round unless the method says two, and it can miss a lower one, above all in a glass. After one round, a harder search put some charge over 0.1 eV lower in r²SCAN in 18 of 70 random defects, by 0.55 eV on average (19% of those formation energies) and up to 1.3. After two, a third round did so in 8 of 50 others, by 0.47 eV on average (23% of those formation energies) and up to 1.0. A state with fewer than two unpaired electrons had our DFT code's light search for lower electronic states, and its standard one lowered none of 180 such states. In 139 defects, VASP's r²SCAN levels on the same structures differed by 0.02 eV on average (0.8% of the first layer's HSE06 gap). In 73 cases drawn at random, a wider search from another seed found a passivated form over 0.1 eV lower in r²SCAN for 21, by up to 3.44 eV (74% of its binding energy). In 69 cases, VASP's r²SCAN binding energy on the same structures differed by 0.03 eV on average (0.5%).", "notes": ["The stack was built round an H atom at this site, so a larger passivant may have less room than one that was there as the insulator grew.", "In each charge the search preferred forms in which the passivant stays as a cap on that atom. One with other bonds can be lower.", "With the passivant: No other charge was run, as no form had an orbital at the defect that could take one in that range. This cell can't show a shallow level.", "With the passivant: The defect may have further levels in its own layer's wider gap, since a charge whose orbital lies in the bands of Si can't be kept on it here.", "With the passivant: In charge 0 it lies 0.5 Å into the amorphous HfSiO₄ from interface 2, the lower (001) face of Si under HfSiO₄."], "conventions": "Edges, levels and orbitals count from each functional's own valence edge of Si, where that layer comes nearest to the bare defect. A built-in field makes that edge vary with depth, which moves any energy that changes the charge. A binding energy is what it takes to remove the passivant, and a reaction energy is negative where passivation gives energy off. A solid element has its r²SCAN structure, a dense k-mesh, and no spin unless it's Cr, Mn, Fe, Co or Ni. An energy at an edge or at mid-gap has the Fermi level there in Si, and each defect in its lowest held charge. Atoms keep their numbers in the clean stack, added ones follow those, and z runs across the layers. Each near atom is at its periodic image nearest the defect, so a bond may cross the cell's edge. An IAO charge is an atom's charge in our DFT code's intrinsic atomic orbitals.", "band_edges_eV": {"HSE06": {"Si": {"valence": 0.0, "conduction": 1.13}, "amorphous HfSiO₄": {"valence": -3.33, "conduction": 2.57}}, "HISS": {"Si": {"valence": 0.0, "conduction": 1.41}, "amorphous HfSiO₄": {"valence": -3.78, "conduction": 2.96}}, "TASK": {"Si": {"valence": 0.0, "conduction": 1.0}, "amorphous HfSiO₄": {"valence": -3.08, "conduction": 2.63}}, "r²SCAN": {"Si": {"valence": 0.0, "conduction": 0.76}, "amorphous HfSiO₄": {"valence": -2.79, "conduction": 1.96}}, "G₀W₀ from HSE06, in the bulk crystal, on HSE06's scale, with no like correction to the defect's levels": {"known_error": "G₀W₀'s edges aren't shown to be better than the hybrids'. It has no vertex terms or vibrations, its gap of Si is 1.41 eV, or 26% over the 1.12 measured at room temperature, and a start from r²SCAN made seven crystals' gaps 6 to 15% narrower.", "Si": {"valence": -0.55, "conduction": 0.86}}}, "binding_energy_eV": {"against a free SH radical": {"with both in charge 0": {"HSE06": 2.9, "HISS": 2.95, "r²SCAN": 3.05}, "at the valence edge": {"HSE06": 2.82, "HISS": 2.75, "r²SCAN": 3.05}, "at mid-gap": {"HSE06": 2.9, "HISS": 2.95, "r²SCAN": 3.05}, "at the conduction edge": {"HSE06": 2.63, "HISS": 2.75, "r²SCAN": 2.88}}}, "reaction_energy_at_mid-gap_eV": {"exchanging atoms with orthorhombic S₈ and H₂ molecules": {"HSE06": -1.56, "HISS": -1.71, "r²SCAN": -1.61}, "from H₂S, giving off 1/2 H₂": {"HSE06": -1.13, "HISS": -1.22, "r²SCAN": -1.32}}, "effect on the gap of Si": {"bare, it has a deep level in the gap; with the passivant, it is neutral across the gap": ["HSE06", "HISS", "r²SCAN"]}, "lowest_held_charges_as_the_Fermi_level_rises_through_that_gap": {"bare": {"HSE06": ["+1", "0", "−1"], "HISS": ["+1", "0", "−1"], "TASK": ["0", "−1"], "r²SCAN": ["0", "−1"]}, "passivated": {"HSE06": ["0"], "HISS": ["0"], "r²SCAN": ["0"]}}, "charge_transition_levels_eV": {"bare": {"+1/0": {"HSE06": 0.09, "HISS": 0.2, "TASK": -0.28, "r²SCAN": -0.18}, "0/−1": {"HSE06": 0.85, "HISS": 1.21, "TASK": 0.57, "r²SCAN": 0.6}}, "passivated": "No deep level was found."}, "agreement_of_the_functionals": {"spread_of_the_binding_energy_at_mid-gap": "0.15 eV, or 5% of HSE06's binding energy", "all_give_the_reaction_with_the_elements_one_sign": true, "all_give_one_effect_on_the_gap": true}, "bare_at_mid-gap_in_HSE06": [{"charge": "0", "net_spin_moment_mu_B": 1, "atoms": [{"atom": "Si8", "bonds_angstrom": {"Si15": 2.327, "Si16": 2.334, "Si5": 2.396}, "bond_angles_degrees": [105.0, 111.9, 112.3], "iao_charge": -0.04, "iao_charge_in_the_clean_stack": 0.07}], "largest_move_of_a_host_atom_angstrom": {"within 5 Å": 0.07, "beyond": 0.01}, "hirshfeld_spins": {"Si8": 0.58}, "hyperfine_couplings_MHz": [{"atom": "Si8", "isotope": "Si-29", "isotropic": -302.1, "principal_values": [-438.1, -234.6, -233.5]}, {"atom": "Si22", "isotope": "Si-29", "isotropic": -40.5, "principal_values": [-47.0, -38.2, -36.5]}, {"atom": "Si23", "isotope": "Si-29", "isotropic": -37.9, "principal_values": [-44.1, -35.5, -34.1]}, {"atom": "Si5", "isotope": "Si-29", "isotropic": -9.9, "principal_values": [-17.4, -7.0, -5.4]}], "localised_orbitals": [{"eV": -0.24, "spin": "up", "filling": 1.0, "share_on_the_near_atoms": 0.69, "largest_shares": {"Si8": 0.35, "Si16": 0.06}}, {"eV": 1.22, "spin": "down", "filling": 0.0, "share_on_the_near_atoms": 0.66, "largest_shares": {"Si8": 0.35}}], "included_correction_for_periodic_images_eV": 0.0}], "passivated_in_HSE06": [{"charge": "0", "net_spin_moment_mu_B": 0, "atoms": [{"atom": "S235", "bonds_angstrom": {"H236": 1.342, "Si8": 2.136}, "bond_angles_degrees": [97.7], "iao_charge": -0.25}, {"atom": "H236", "bonds_angstrom": {"S235": 1.342}, "iao_charge": 0.11}, {"atom": "Si8", "bonds_angstrom": {"S235": 2.136, "Si15": 2.316, "Si16": 2.331, "Si5": 2.435}, "bond_angles_degrees": [100.6, 103.9, 104.2, 110.0, 114.9, 123.6], "iao_charge": 0.18, "iao_charge_in_the_clean_stack": 0.07}], "new_bonds_angstrom": {"Si8–S235": 2.14, "S235–H236": 1.34}, "largest_move_of_a_host_atom_angstrom": {"within 5 Å": 0.17, "beyond": 0.07}, "included_correction_for_periodic_images_eV": 0.0, "near_atoms_angstrom": {"S235": [0.67, -0.02, -0.41], "H236": [-0.27, -0.9, -0.77], "Si8": [-0.4, 0.92, 1.18], "Si15": [-1.44, -0.84, 2.28], "Si16": [1.35, 1.92, 2.35], "O188": [-1.62, 0.84, -2.78], "Si5": [-2.19, 2.53, 0.83], "O125": [-2.55, -2.31, -0.7], "O159": [0.86, -0.05, -3.46], "Si7": [-3.01, -1.91, 0.82], "O123": [-2.66, 2.48, -0.73], "Si140": [-0.74, -0.08, -3.75], "O121": [3.49, -1.69, -0.59], "O173": [1.19, -3.18, -1.98], "O234": [1.31, 2.52, -2.86], "Si211": [1.95, 1.16, -3.44], "O137": [3.27, 0.76, -2.5], "O200": [-1.34, -1.59, -3.67], "Si23": [-2.76, 0.47, 3.71], "Si199": [0.02, -4.34, -1.87], "Si22": [0.0, 3.26, 3.7]}}], "hydrogen's_vibrations_in_r²SCAN": {"charge": "0", "stretches_with_only_that_bond's_atoms_moving_per_cm": [{"bond": "S235–H236", "length_angstrom": 1.345, "with_H": {"harmonic": 2657, "anharmonic_fundamental": 2559}, "with_D": {"harmonic": 1908, "anharmonic_fundamental": 1857}}]}, "higher_forms_with_the_passivant": {"charge 0": {"r²SCAN": [{"eV_higher": 0.07, "net_spin_moment_mu_B": 0, "new_bonds_angstrom": {"Si8–S235": 2.15, "S235–H236": 1.35}}]}}, "run_times": ["r²SCAN relaxation in our DFT code, 10 runs (233 to 234 atoms): 97 to 539 s each on 16 vCPUs (AMD EPYC, Intel Xeon).", "search of the defect's forms with the learned potential PET-MAD, 3 runs (233 to 235 atoms): 252 to 295 s each on 16 vCPUs (AMD EPYC, Intel Xeon).", "r²SCAN single point with a search for lower states in our DFT code, 4 runs (233 to 234 atoms): 191 to 546 s each on 16 vCPUs (AMD EPYC, Intel Xeon).", "r²SCAN rough single points on the proposed forms in our DFT code, 5 runs (233 to 235 atoms): 75 to 165 s each on 16 vCPUs (AMD EPYC, AMD EPYC 9755, Intel Xeon 6975P-C).", "HSE06 relaxation in our DFT code (234 atoms): 419 s on 16 vCPUs (AMD EPYC).", "HSE06 single point with a search for lower states in our DFT code, 4 runs (233 to 234 atoms): 46 to 58 s each on one H200.", "HSE06 relaxation in our DFT code, 3 runs (233 atoms): 17 to 27 s each on one H200.", "HISS single point with a search for lower states in our DFT code, 3 runs (233 atoms): 854 to 1,445 s each on 32 vCPUs (AMD EPYC, Intel Xeon).", "HISS single point with a search for lower states in our DFT code, 2 runs (234 to 235 atoms): 68 to 94 s each on one H100.", "TASK single point with a search for lower states in our DFT code, 4 runs (233 to 234 atoms): 209 to 420 s each on 16 vCPUs (AMD EPYC, Intel Xeon).", "r²SCAN relaxation in our DFT code, 8 runs (235 atoms): 12 to 19 s each on one H100.", "relaxations with a learned potential, and not DFT, 2 runs (235 atoms): 7 to 12 s each on one shared H100.", "r²SCAN single point with a search for lower states in our DFT code (235 atoms): 16 s on one H100.", "HSE06 relaxation in our DFT code (235 atoms): 19 s on one H100.", "HSE06 single point with a search for lower states in our DFT code (235 atoms): 49 s on one H100.", "r²SCAN displacements of hydrogen in our DFT code (235 atoms): 491 s on 16 vCPUs (AMD EPYC 9755)."]}